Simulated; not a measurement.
{"formula": "Sr(AsF6)F", "space_group": "P-1", "property": "surface energy and band edges", "of": {"face": "(0 0 1)", "termination": "F, with F at 0.65 Å beneath it as cut"}, "method": {"name": "r²SCAN on a slab, with HSE06 for the band edges that are marked so", "program": "dft", "known_error": "In our tests on ten faces, ionisation energies were on average 0.4 eV off in HSE06 and 0.8 in r²SCAN, and up to 1.1 and 1.7 too low (MgO), and seven faces' affinities 0.3 and 0.4 eV off on average, and up to 0.9 and 1.2; the surface energy is untested."}, "notes": ["The cut isn't flat, but goes round some atoms.", "The cut breaks 6.0 Sr–F (2.61 Å) bonds per nm², for the two new faces together.", "The slab is bare and stoichiometric. A learned potential (PET-OMat) chose its cut and starting positions, from which r²SCAN relaxed it, with its middle held. A reconstruction may have been missed.", "The remaining notes are on the crystal's structure and ground state.", "The gap of a halide in r²SCAN is typically 25 to 35% too narrow, by our tests."], "caution": "The crystal's structure or ground state is in some doubt; see the notes after the results.", "structure": {"cell": {"a": 4.654, "b": 7.202, "c": 7.759, "alpha": 104.43, "beta": 84.95, "gamma": 98.4}, "sites": [["Sr", "2i", 0.2399, 0.3203, 0.337], ["As", "2i", 0.3333, 0.1844, 0.8161], ["F", "2i", 0.1051, -0.0289, 0.8239], ["F", "2i", 0.1914, 0.1811, 0.6139], ["F", "2i", 0.0735, 0.3196, 0.9322], ["F", "2i", 0.2549, 0.6012, 0.5863], ["F", "2i", 0.433, 0.6076, 0.2], ["F", "2i", 0.5272, 0.8094, 0.9808], ["F", "2i", 0.4057, -0.0434, 0.2968]], "relaxed_in": "r²SCAN", "starting_structure": "a guess, made by putting other elements into another crystal's structure, and relaxing or resizing it with learned potentials", "slab": {"atoms": 54, "thickness_A": 22.5, "surface_cell": {"a": 4.65, "b": 7.2, "gamma": 98.4}}}, "values": {"surface_energy_J_per_m2": 0.19, "ionisation_energy_eV": 9.65, "electron_affinity_eV": 4.15, "ionisation_energy_hse06_eV": 10.73, "electron_affinity_hse06_eV": 3.75, "gap_at_face_eV": 5.5, "tensile_surface_stress_averaged_over_directions_N_per_m": 0.6, "outer_atoms_move_out_from_slab_middle_A": {"F": -0.06}}, "ground_state": {"method": "r²SCAN", "program": "dft", "energy_above_hull_meV_per_atom": 0, "magnetic_order": "none"}, "notes_on_the_results": {"notes": ["The remaining notes are on the crystal's structure and ground state.", "The crystal's relaxation moved far from the starting structure."]}, "run_times": {"this_property": ["The learned potential PET-OMat, first guess at the structure, which DFT may not use (18 atoms): 9 s on 4 vCPUs (AMD EPYC).", "The learned potential PET-OMat, screening and relaxations of candidate slabs, 3 runs (at most 128 atoms): from 2.4 min (1 face) to 11 min (13 faces) on 16 vCPUs (AMD EPYC), summing to 16 min.", "r²SCAN relaxation in a fixed cell, 6 runs (cell with vacuum): from 25 s (54 atoms, 9 k-points, 10 steps) to 2.0 min (90 atoms, 9 k-points, 7 steps) on 16 vCPUs, summing to 4.9 min.", "r²SCAN single point, 7 runs (cell with vacuum): from 6 s (54 atoms, 4 k-points) to 46 s (90 atoms, 9 k-points) on 16 vCPUs, summing to 3.1 min.", "r²SCAN single point, 5 runs: from 24 s (18 atoms, 60 k-points) to 42 s (36 atoms, 6 k-points, cell with vacuum) on 4 vCPUs (Intel Xeon), summing to 2.7 min.", "r²SCAN single point with band energies, 3 runs (cell with vacuum): from 26 s (54 atoms, 15 k-points, bands at 29 k-points) to 45 s (90 atoms, 9 k-points, bands at 20 k-points) on 16 vCPUs, summing to 1.9 min.", "r²SCAN single point with band energies, 2 runs (18 atoms, bands at 1 k-point): 20 s (24 k-points) and 27 s (40 k-points) on 4 vCPUs (Intel Xeon).", "HSE06 single point, 4 runs: from 17 s (18 atoms, 24 k-points) to 79 s (36 atoms, 6 k-points, cell with vacuum) on 16 vCPUs (Intel Xeon), summing to 3.8 min.", "Together these used 8.1 vCPU-hours.", "These runs were for 3 cuts of its faces together."]}}